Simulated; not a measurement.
{"formula": "Hg2TcBr8", "space_group": "C2/m", "property": "refractive index and optical absorption", "method": {"name": "r²SCAN+rVV10 by independent particles, moved to HSE06's gap, without excitons, local fields, phonons or spin–orbit coupling", "program": "dft", "known_error": "We have no test on magnets, and in our tests on 54 other crystals with direct gaps over 1.2 eV, it missed the refractive index measured below the gap by 3% on average."}, "notes": ["In a magnet one shift for all transitions is crude, and those within an ion's own shell, which colour many such crystals, are missing. Local fields would lower the index and the absorption most for light polarised perpendicular to its layers. In our tests on four layered semiconductors, that index less the one within the layers was 0.2 to 0.6 too high, so a large birefringence may be half the real one, and a small one many times too small or of the wrong sign. If p, d or f levels of Hg form a band edge, spin–orbit coupling mixes them, which can brighten a weak or forbidden transition, though not one that parity forbids.", "Spin–orbit coupling, which is left out, may change the gap and this spectrum.", "The onsets share the error of HSE06's gap. In our one test on a magnet of a 4d or 5d metal HSE06's gap was about 2 eV wider than the measured one, and in 44 magnetic insulators of 3d metals it missed by 0.7 eV on average.", "The remaining notes are on the crystal's structure and ground state.", "Without a U, the gap in r²SCAN+rVV10 of a compound with moments on an open d shell can be several times too narrow.", "r²SCAN+rVV10 can choose the wrong magnetic order, or give one to a crystal that really has none."], "structure": {"cell": {"a": 12.344, "b": 8.104, "c": 6.667, "beta": 89.65}, "sites": [["Hg", "4h", 0, 0.2808, 0.5], ["Tc", "2a", 0, 0, 0], ["Br", "4i", 0.1222, 0, 0.6954], ["Br", "4i", 0.3592, 0, 0.3451], ["Br", "8j", 0.1183, 0.22, 0.1504]], "relaxed_in": "r²SCAN+rVV10", "starting_structure": "a calculated one from the Alexandria database"}, "values": {"refractive_index_at_long_wavelengths": 2.31, "electronic_permittivity": 5.36, "refractive_index_at_589_nm": 2.68, "refractive_index_at_589_nm_by_polarisation": {"nearly perpendicular to the bc plane": 2.62, "along b": 2.67, "at 4° from c": 2.75}, "birefringence_at_long_wavelengths": 0.097, "birefringence_at_589_nm": 0.138, "abbe_number": null, "onset_of_direct_absorption_at_1_per_μm_eV": 2.18, "onset_above_band_gap_eV": 0.06, "onset_of_direct_absorption_at_10_per_μm_eV": 2.52, "direct_absorption_at_589_nm_per_μm": 0, "efficiency_of_an_ideal_solar_cell_0.5_μm_thick_by_direct_absorption_percent": 18.2}, "ground_state": {"method": "r²SCAN+rVV10", "program": "dft", "energy_above_hull_meV_per_atom": 25, "magnetic_order": "antiferromagnetic"}, "notes_on_the_results": {"notes": ["Every transition is moved up by 0.83 eV, which makes the least direct gap 2.17 eV, as in HSE06. The band gap in HSE06 is 2.12 eV, and without phonons nothing is absorbed between the two.", "The transition across r²SCAN+rVV10's least direct gap is weak: its Kane energy 2|p|²/m is 0.05 eV, as a mean over polarisations. The first transition at that point whose mean Kane energy is 1 eV or more lies 2.66 eV higher.", "The polarisations' onsets lie close together: their spread, from where one reaches 1 per μm to where all do, is 0.06 eV.", "Up to 9 eV, the mean ε₂, smoothed by 0.1 eV, has peaks of 4.4 at 2.7 eV, 5.1 at 5.5 eV, 3.0 at 6.6 eV and 3.6 at 8.2 eV.", "The mean index rises by 0.4585 from 656 to 486 nm, for an Abbe number of 3.7, which doesn't count, since the crystal absorbs at or near those wavelengths.", "The mean indices, the absorption, its onsets and the efficiency are from n and k averaged over the three principal polarisations, whose permittivities are the eigenvalues of the complex tensor. The electronic permittivity is the mean of those eigenvalues in the static limit, and so needn't be the mean index squared.", "Sunlight (AM1.5G) offers 12.1 mA/cm² above the band gap of 2.12 eV, of which a film 500 nm thick on a mirror, with no reflection at its front, absorbs 10.9. With only the radiative loss of a perfect absorber with that gap, a film's efficiency would be 18.2%."]}, "run_times": {"this_property": ["HSE06 single point with band energies (22 atoms, 12 k-points, bands at 10 k-points, spin-polarised): 64 s on 32 vCPUs (Intel Xeon).", "PBEsol+U single point (22 atoms, 8 k-points, spin-polarised): 24 s on 4 vCPUs (Intel Xeon).", "PBEsol+U single point (22 atoms, 8 k-points, spin-polarised): 11 s on 16 vCPUs (Intel Xeon).", "HSE06 single point with band energies, 2 runs (22 atoms, 12 k-points, bands at 10 k-points, spin-polarised): 9.7 to 20 min each on 32 vCPUs (Intel Xeon).", "PBEsol+U search for the lowest filling of the orbitals (22 atoms, 8 k-points, spin-polarised, light settings): 24 s on 4 vCPUs (Intel Xeon).", "r²SCAN+rVV10 single point with independent-particle optics, 2 runs (22 atoms, 80 k-points, spin-polarised): 2.5 min (1 k-point for the optics, 45 empty bands) and 83 min (127 empty bands, k·p interpolation between the k-points) on 16 vCPUs (Intel Xeon).", "Together these used 39 vCPU-hours."]}}